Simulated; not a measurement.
{"formula": "Tb7MnI12", "space_group": "R-3", "property": "relaxed structure and formation energy", "method": {"name": "r²SCAN+rVV10", "program": "our DFT code", "known_error": "On compounds with a large volume per atom in our tests, it missed measured formation enthalpies by 0.06 eV per atom and volumes by 1.7% on average. Its competing phases and elements may have used any of our builds. Put on one zero, their energies agreed within 0.13 meV per atom in nine of ten, but about one magnetic run in fifty ended in another state."}, "notes": ["A learned potential took the relaxation's first steps, and DFT finished it. No distortion of lower symmetry was looked for, except any that an order of spins or orbitals brings, so the crystal may be unstable against one.", "The hull is built from a list of measured and predicted phases of these elements, in the same method. Most of those were relaxed by a learned potential and then loosely by DFT, which in a few left the potential's cell as it was.", "A label such as Tb1 counts that element's sites, in the structure's order.", "Our list of phases has no other structure of this formula, so none was compared.", "Tb is calculated as trivalent, with its 4f electrons held in the core, so their moment and levels are left out. Its PAW file is pslibrary's, regenerated with an added f projector that was set by agreement with VASP.", "Holding 4f in the core leaves false steps in formation energy from one lanthanide to the next. The energy above the hull mostly cancels these steps. A frozen 4f shell overstates the lanthanides' contraction. In our r²SCAN tests against measured cells, insulators' volumes were typically 2% too large with Pr or Nd and 1 to 2% too small with Dy to Tm, against 0.5% too large with Y, La or Lu.", "Without a U, the gap in r²SCAN+rVV10 of a compound with moments on an open d shell can be several times too narrow.", "r²SCAN+rVV10 can choose the wrong magnetic order, or give one to a crystal that really has none."], "structure": {"cell": {"a": 15.415, "c": 10.676}, "sites": [["Tb", "3a", 0, 0, 0], ["Tb", "18f", 0.0445, 0.1609, 0.3579], ["Mn", "3b", 0, 0, 0.5], ["I", "18f", 0.016, 0.5874, 0.1601], ["I", "18f", 0.0508, 0.1823, 0.8401]], "relaxed_in": "r²SCAN+rVV10", "before_relaxation": {"source": "a calculated one from the Materials Project", "space_group": "R-3", "cell": {"a": 15.612, "c": 10.821}, "sites": [["Tb", "3a", 0, 0, 0], ["Tb", "18f", 0.0429, 0.1558, 0.3644], ["Mn", "3b", 0, 0, 0.5], ["I", "18f", 0.02, 0.5863, 0.1618], ["I", "18f", 0.0499, 0.1778, 0.8364]]}}, "values": {"formation_energy_eV_per_atom": -1.353, "energy_above_hull_meV_per_atom": 3, "band_gap_eV": 0.33, "gap_is_direct": true, "least_direct_gap_eV": 0.33, "density_g_per_cm3": 6.1, "volume_Å3_per_atom": 36.62, "magnetic_order_without_4f_moments": "antiferromagnetic", "kind_of_order_is_decided_in_this_method": true, "net_moment_without_4f_moments_μB_per_formula_unit": 0.0, "dimensions_of_bonding": 3, "is_polar": false, "nearest_neighbours_Å": {"Tb–Mn": 2.69, "Tb–I": 3.04}, "neighbours": {"Tb1": "6 I at 3.04 Å [TbI₆ octahedron]", "Tb2": "1 Mn at 2.69 Å, 5 I at 3.10 to 3.27 Å and 4 Tb (2 at 3.76 and 2 at 3.84 Å)", "Mn": "6 Tb at 2.69 Å [octahedron]", "I1": "3 Tb (1 at 3.10, 1 at 3.14 and 1 at 3.27 Å)", "I2": "3 Tb (1 at 3.04 and 2 at 3.18 Å)"}, "lowest_mixture_of_other_formulas": [{"formula": "TbI2", "space_group": "R3m", "share_of_atoms": 0.863, "formation_energy_eV_per_atom": -1.499, "structure_is_from": "Alexandria"}, {"formula": "Tb2Mn2I", "space_group": "P6_3/mmc", "share_of_atoms": 0.125, "formation_energy_eV_per_atom": -0.495, "structure_is_by_analogy": true}, {"formula": "Tb", "space_group": "R-3m", "share_of_atoms": 0.013, "formation_energy_eV_per_atom": -0.006, "lies_below_the_elements_reference": true, "structure_is_from": "the Materials Project"}], "energy_above_that_mixture_meV_per_atom": 3}, "notes_on_the_results": {"notes": ["Through its 6 I, Tb1 shares edges with 6 Tb. Through its 5 I, Tb2 shares edges with 2 Tb, and corners with 6 Tb (Tb–I–Tb 74 to 171°). That count leaves out Mn.", "The formation energy is relative to hcp Tb (taken without spin, though weak 5d moments would lower that metal by about 20 meV per atom in r²SCAN with 4f frozen), antiferromagnetic δ-Mn (lower in r²SCAN+rVV10 than its usual form) and solid I₂.", "The relaxed crystal is itself among the listed phases, one from the Materials Project, and the Materials Project or the COD lists a sample in its space group.", "Its gap is called direct or indirect in the zone of the magnetic cell, which is twice as large as the crystal's primitive cell and folds its bands. The calculation leaves out spin–orbit coupling, which may narrow or close its gap. In our tests on 207 iodides, it took 0.2 eV off the gap in the median, and up to 0.5.", "Its bands and formation energy have no values with spin–orbit coupling, since VASP, which has to add it for this crystal, doesn't find our DFT code's moments in r²SCAN."]}, "run_times": {"relaxation_and_ground_state": ["The learned potential PET-OMat, first guess at the structure, which DFT may not use (20 atoms): 10 s on 4 vCPUs (Intel Xeon).", "Our DFT code, r²SCAN+rVV10 single point, 7 runs (spin-polarised): from 14 s (20 atoms, 3×3×3 k-mesh, light settings) to 87 s (40 atoms, 16 k-points, light settings) on 16 vCPUs (AMD EPYC), summing to 4.6 min.", "Our DFT code, r²SCAN+rVV10 relaxation, 3 runs (spin-polarised): from 26 s (20 atoms, 4×4×4 k-mesh, 2 steps) to 2.0 min (40 atoms, 32 k-points, 3 steps) on 16 vCPUs (AMD EPYC), summing to 3.0 min.", "Our DFT code, r²SCAN+rVV10 single point with band energies, 3 runs (40 atoms, 32 k-points, spin-polarised): from 2.0 min (bands at 19 k-points) to 3.3 min (bands at 68 k-points) on 16 vCPUs (AMD EPYC), summing to 8.0 min."]}}